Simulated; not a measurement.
{"property": "core-level binding energies and their shifts (XPS)", "surface": "amorphous Al₂O₃ with 7.2 OH per nm²", "species": "W(NtBu)2(NMe2)2 (bis(tert-butylimido)bis(dimethylamido)tungsten), adsorbed whole. 1 of its N is bonded to 1 Al of the surface; its W is bonded to 1 O of the surface. It accepts 2 hydrogen bonds.", "structure_from": "r²SCAN+rVV10 in our DFT code relaxed it, after a search with a learned potential. It's the lowest structure found in which the adsorbate stays whole, but the search also met a lower product of a reaction. In that functional it lies at -1.56 eV from the clean slab and the free adsorbate.", "series": ["Core levels after adsorption of compounds of W on amorphous Al₂O₃ with 7.2 OH per nm², changing the ligands", "Core levels after adsorption of W(NtBu)2(NMe2)2 on hydroxylated amorphous oxides, changing the oxide"], "slab": "The slab was cut from a glass that the learned potential PET-MAD-S 1.6 quenched from the melt, and that r²SCAN+rVV10 relaxed to zero stress. Its lower part is held, and carries three split water molecules. That potential placed the water, and annealed the slab, and r²SCAN+rVV10 then chose among several forms. The cell holds 2 copies of that patch, and the counts and areas in its description are for one. Here its cell has 72 Al, 122 O, 58 H, W, 12 C and 4 N in all, on 2.22 nm², which makes 0.45 of the added species per nm². This is one patch of 1.1 nm² of one glass, whose sites differ from each other and from other patches'. The clean face is metastable, as a rearranged form of a slab of 111 atoms lies about 1.0 eV lower in r²SCAN+rVV10.", "definition": "A binding energy is the energy that takes one electron out of that atom's core shell, with the other electrons relaxed and the nuclei held, as in the main line of an X-ray photoelectron spectrum (XPS). It counts from the clean face's vacuum level, with the substrate's own lines held where they are on the clean face, as spectra are aligned in practice. A measured spectrum counts from the sample's Fermi level, and so lies several eV lower, so it's the distances between the lines here, the substrate's included, that compare with one. A shift is this line less the other, so that a positive one is a higher binding energy. Its initial-state part is the change in the depth of the shell's Kohn–Sham level without a hole, and its final-state part is the rest, which is negative where the hole is better screened. Satellites, multiplets and vibrations are left out.", "method": "Plane-wave PAW DFT in VASP 6.6.1, in r²SCAN, HSE06 and PBEsol, all on that one structure, with a cutoff of 450 eV, real-space projectors, Gaussian smearing of 0.05 eV, the Γ point, and the Coulomb kernel cut off across the vacuum. The PAW files are Al_GW, O, H, W_sv_GW, C and N_GW. Each energy is the difference of two self-consistent total energies, with and without the hole (ΔSCF). The hole is spherical and has no spin, and the rest of the core is frozen. The runs have no spin. The electron leaves the slab. Our own classical correction turns the thin slab, with a hole in every cell, into a thick solid with one hole. It treats the hole as a charge in a layered dielectric (after Komsa and Pasquarello, Phys. Rev. Lett. 110, 095505, 2013), whose permittivity is the slab's own answer to a field in r²SCAN. With a hole the bands' fillings are held, with few or no empty bands, so VASP's warnings of too few bands and of their order are expected. The energy is minimised until a step gains under 3 meV, or for at most 16 steps (twice, if those still gain over 30), in PBEsol from the ground state's orbitals, and then in each other functional from the last one's. That aims at the state which grows out of the ground state, though where the hole pulls an empty level down, electrons can drift into it. Charges are Bader's, from critic2, and count the hole's own. They're only a rough guide to a shift, since a hole makes its atom's basin swell, and the border between two atoms of one element moves easily. So a species' gain of Bader electrons overstates what the hole draws from the slab, most of all where its atom is bonded to the surface. A bond here is a distance within about 0.4 Å of the sum of two covalent radii.", "scale": "The calculation gives only differences, so each functional is made to match one measured line of each element, which no shift depends on: W 4f7/2 at 31.4 eV from the Fermi level in tungsten (as given by the X-Ray Data Booklet), with HSE06 made to match r²SCAN on a smaller cell of it; N 1s at 405.52 eV in NH3 gas (as given by Jana and Herbert, 2023); C 1s at 290.84 eV in CH4 gas (as given by Wang and Chong, 2025); O 1s at 539.9 eV in H2O gas (as given by Ozaki et al., 2016); Al 2p3/2 at 72.7 eV from the Fermi level in aluminium (as given by Preobrajenski et al., 2021), with HSE06 made to match r²SCAN on AlCl3 gas instead. ", "known_errors": "Our lab check was on OH, water and small molecules on oxides, half of them on TiO₂. r²SCAN missed 14 measured shifts between two lines of one element in one sample by 0.30 eV on average, or 11% of their mean size (HSE06 by 0.31 eV and PBEsol by 0.29 eV), and by 1.1 at most, and had the right sign in 14 of the 14 of 0.2 eV or more. It missed 4 distances between lines of unlike elements by 0.34 eV on average, or 0.16% (HSE06 by 0.26 eV and PBEsol by 0.53 eV), and by 0.5 at most. That met our own marks. It had no case like this one, with such a species on this sort of substrate, so these values' errors may be larger. A transition metal's own line in a compound is less sure: r²SCAN missed 6 measured shifts of Ti, Cr, Fe and Co between gases by 0.45 eV on average, or 18% (HSE06 by 0.30 eV). The scale of W and Al is set in a metallic crystal, and carries over to other materials less well. On such scales r²SCAN's binding energies of gases were off from measurements by -0.1 to +0.1 eV for Sn, -1.2 to -0.3 eV for Ti, -1.1 to -0.3 eV for Cr, +0.3 to +0.4 eV for Fe and +0.2 to +0.9 eV for Co (at most 0.3%), and no other element was tested. A distance between such a line and another element's has that error too, and shifts between like compounds should be surer. On the molecules by which we chose the PAW files, r²SCAN's shifts differed on average from those of all-electron PySCF, whose whole core relaxes, by 0.07 eV for W (1%; 4 molecules; 0.03 eV in the final-state part alone), 0.04 eV for N (1%; 8 molecules; 0.02 eV in the final-state part alone), 0.05 eV for C (1%; 10 molecules; 0.03 eV in the final-state part alone), 0.03 eV for O (2%; 8 molecules; 0.05 eV in the final-state part alone) and 0.15 eV for Al (6%; 6 molecules; 0.09 eV in the final-state part alone). In tests on a few insulators and semiconductors, a line moved by 0.03 eV on average and 0.16 at most with the holes twice as far apart, at the same coverage (21 holes, in PBEsol); by 0.03 eV on average and 0.10 at most with a thicker slab (9 holes, in PBEsol); by 0.01 eV on average and 0.08 at most with a finer k-mesh (15 holes, in PBEsol); by 0.03 eV on average and 0.13 at most with a cutoff of 600 eV and exact projectors (9 holes, in r²SCAN). Between our thin slabs of one compound, the distance of the substrate's own lines from each other varies by up to about 0.4 eV (0.7 in SrTiO₃). No shift of a surface species from a free molecule was checked against measurements, and such a one also has the error of the face's vacuum level. The lines are for this coverage, and include the field of the species in the other cells. In three PBEsol tests outside metals, a quarter of the coverage moved a line by 0.14 to 0.37 eV, or 14 to 27% of the species' change to the vacuum level. A line also depends on its structure: bonds 0.02 Å shorter moved one molecule's Hf 4f by 0.22 eV.", "substrate": {"about": "Its own lines are of a hole on one atom near the clean slab's middle, which is only 5 Å under its outermost atoms, moved by their initial-state shifts to the mean of that element's atoms there.", "binding_energy_eV": {"Al 2p3/2": {"r²SCAN": 79.2, "HSE06": 79.16, "PBEsol": 78.93}, "O 1s": {"r²SCAN": 536.03, "HSE06": 535.99, "PBEsol": 536.04}}, "standard_deviation_of_those_atoms'_levels_in_r²SCAN_eV": {"Al": 0.38, "O": 0.44}, "electronic_permittivity_in_the_slab's_middle_in_r²SCAN": 2.8, "change_of_the_vacuum_level_from_the_clean_face's_in_r²SCAN_eV": -0.46}, "lines": [{"line": "W 4f7/2", "atom": "W1", "which_is": "W in W(NtBu)2(NMe2)2, bonded to 4 N, and to O of the surface", "atoms_like_it_with_itself": 1, "bond_lengths_ang": {"N": [1.74, 1.76, 2.02, 2.22], "surface O": [2.39]}, "height_over_the_clean_face's_outermost_heavy_atom_ang": 1.0, "binding_energy_eV": {"r²SCAN": 38.63, "HSE06": 38.81, "PBEsol": 38.33}, "shifts": [{"from": "free W(NtBu)2(NMe2)2's W bonded to 4 N", "eV": {"r²SCAN": 0.49, "HSE06": 0.5, "PBEsol": 0.47}, "initial-state_part_in_r²SCAN_eV": 1.14, "final-state_part_in_r²SCAN_eV": -0.65}], "in_r²SCAN": {"bader_charge_without_and_with_the_hole_e": [2.43, 2.18], "species'_gain_of_bader_electrons_with_the_hole": 0.15, "correction_for_the_hole's_images_already_included_eV": 1.97}}, {"line": "N 1s", "atom": "N2", "which_is": "N in W(NtBu)2(NMe2)2, bonded to 2 C and W, and to Al of the surface", "atoms_like_it_with_itself": 1, "bond_lengths_ang": {"C": [1.47, 1.48], "W": [2.22], "surface Al": [1.98]}, "height_over_the_clean_face's_outermost_heavy_atom_ang": 0.1, "binding_energy_eV": {"r²SCAN": 403.55, "HSE06": 403.65, "PBEsol": 403.7}, "shifts": [{"from": "free W(NtBu)2(NMe2)2's N bonded to 2 C and W", "eV": {"r²SCAN": 0.23, "HSE06": 0.28, "PBEsol": 0.21}, "initial-state_part_in_r²SCAN_eV": 0.74, "final-state_part_in_r²SCAN_eV": -0.51}], "in_r²SCAN": {"bader_charge_without_and_with_the_hole_e": [-1.36, -1.25], "species'_gain_of_bader_electrons_with_the_hole": 0.13, "correction_for_the_hole's_images_already_included_eV": 1.87}}, {"line": "C 1s", "atom": "C3", "which_is": "C in W(NtBu)2(NMe2)2, bonded to 3 H and N", "atoms_like_it_with_itself": 4, "bond_lengths_ang": {"H": [1.09, 1.1, 1.1], "N": [1.46]}, "height_over_the_clean_face's_outermost_heavy_atom_ang": 0.3, "binding_energy_eV": {"r²SCAN": 290.0, "HSE06": 290.02, "PBEsol": 289.94}, "shifts": [{"from": "free W(NtBu)2(NMe2)2's C bonded to 3 H and N", "eV": {"r²SCAN": -0.87, "HSE06": -0.87, "PBEsol": -0.89}, "initial-state_part_in_r²SCAN_eV": 0.06, "final-state_part_in_r²SCAN_eV": -0.93}], "in_r²SCAN": {"bader_charge_without_and_with_the_hole_e": [0.3, -0.78], "species'_gain_of_bader_electrons_with_the_hole": 0.1, "range_of_the_like_atoms'_initial-state_shifts_from_this_one_eV": [-0.04, 0.35], "correction_for_the_hole's_images_already_included_eV": 1.88}}, {"line": "N 1s", "atom": "N4", "which_is": "N in W(NtBu)2(NMe2)2, bonded to 2 C and W", "atoms_like_it_with_itself": 1, "bond_lengths_ang": {"C": [1.46, 1.46], "W": [2.02]}, "hydrogen_bonds": ["accepted from O, 2.13 Å from the H"], "height_over_the_clean_face's_outermost_heavy_atom_ang": 0.7, "binding_energy_eV": {"r²SCAN": 402.8, "HSE06": 402.86, "PBEsol": 402.98}, "shifts": [{"from": "free W(NtBu)2(NMe2)2's N bonded to 2 C and W", "eV": {"r²SCAN": -0.53, "HSE06": -0.53, "PBEsol": -0.52}, "initial-state_part_in_r²SCAN_eV": 0.11, "final-state_part_in_r²SCAN_eV": -0.64}], "in_r²SCAN": {"bader_charge_without_and_with_the_hole_e": [-1.23, -1.17], "species'_gain_of_bader_electrons_with_the_hole": 0.11, "correction_for_the_hole's_images_already_included_eV": 1.92}}, {"line": "N 1s", "atom": "N5", "which_is": "N in W(NtBu)2(NMe2)2, bonded to C and W", "atoms_like_it_with_itself": 1, "bond_lengths_ang": {"C": [1.45], "W": [1.76]}, "hydrogen_bonds": ["accepted from O, 2.33 Å from the H"], "height_over_the_clean_face's_outermost_heavy_atom_ang": 2.0, "binding_energy_eV": {"r²SCAN": 402.29, "HSE06": 402.37, "PBEsol": 402.48}, "shifts": [{"from": "free W(NtBu)2(NMe2)2's N bonded to C and W", "eV": {"r²SCAN": 0.23, "HSE06": 0.24, "PBEsol": 0.2}, "initial-state_part_in_r²SCAN_eV": 0.89, "final-state_part_in_r²SCAN_eV": -0.66}], "in_r²SCAN": {"bader_charge_without_and_with_the_hole_e": [-1.19, -1.1], "species'_gain_of_bader_electrons_with_the_hole": 0.14, "correction_for_the_hole's_images_already_included_eV": 1.96}}, {"line": "N 1s", "atom": "N6", "which_is": "N in W(NtBu)2(NMe2)2, bonded to C and W", "atoms_like_it_with_itself": 1, "bond_lengths_ang": {"C": [1.45], "W": [1.74]}, "height_over_the_clean_face's_outermost_heavy_atom_ang": 2.1, "binding_energy_eV": {"r²SCAN": 402.75, "HSE06": 402.87, "PBEsol": 402.93}, "shifts": [{"from": "free W(NtBu)2(NMe2)2's N bonded to C and W", "eV": {"r²SCAN": 0.69, "HSE06": 0.74, "PBEsol": 0.66}, "initial-state_part_in_r²SCAN_eV": 1.28, "final-state_part_in_r²SCAN_eV": -0.59}], "in_r²SCAN": {"bader_charge_without_and_with_the_hole_e": [-1.14, -1.06], "species'_gain_of_bader_electrons_with_the_hole": 0.12, "correction_for_the_hole's_images_already_included_eV": 1.96}}, {"line": "C 1s", "atom": "C7", "which_is": "C in W(NtBu)2(NMe2)2, bonded to N and 3 C", "atoms_like_it_with_itself": 2, "bond_lengths_ang": {"N": [1.45], "C": [1.53, 1.53, 1.54]}, "height_over_the_clean_face's_outermost_heavy_atom_ang": 3.1, "binding_energy_eV": {"r²SCAN": 291.08, "HSE06": 291.18, "PBEsol": 291.17}, "shifts": [{"from": "free W(NtBu)2(NMe2)2's C bonded to N and 3 C", "eV": {"r²SCAN": 0.09, "HSE06": 0.1, "PBEsol": 0.06}, "initial-state_part_in_r²SCAN_eV": 0.63, "final-state_part_in_r²SCAN_eV": -0.54}], "in_r²SCAN": {"bader_charge_without_and_with_the_hole_e": [0.47, -0.65], "species'_gain_of_bader_electrons_with_the_hole": 0.1, "range_of_the_like_atoms'_initial-state_shifts_from_this_one_eV": [0.0, 0.28], "correction_for_the_hole's_images_already_included_eV": 2.04}}, {"line": "C 1s", "atom": "C8", "which_is": "C in W(NtBu)2(NMe2)2, bonded to 3 H and C", "atoms_like_it_with_itself": 6, "bond_lengths_ang": {"H": [1.09, 1.09, 1.09], "C": [1.53]}, "height_over_the_clean_face's_outermost_heavy_atom_ang": 4.3, "binding_energy_eV": {"r²SCAN": 289.9, "HSE06": 289.95, "PBEsol": 289.92}, "shifts": [{"from": "free W(NtBu)2(NMe2)2's C bonded to 3 H and C", "eV": {"r²SCAN": 0.05, "HSE06": 0.06, "PBEsol": 0.03}, "initial-state_part_in_r²SCAN_eV": 0.58, "final-state_part_in_r²SCAN_eV": -0.53}], "in_r²SCAN": {"bader_charge_without_and_with_the_hole_e": [0.05, -1.09], "species'_gain_of_bader_electrons_with_the_hole": 0.09, "range_of_the_like_atoms'_initial-state_shifts_from_this_one_eV": [-0.24, 0.15], "correction_for_the_hole's_images_already_included_eV": 2.1}}, {"line": "O 1s", "atom": "O9", "which_is": "surface O bonded to H and 2 Al, and to W of the species", "atoms_like_it_with_itself": 1, "bond_lengths_ang": {"H": [1.01], "Al": [1.91, 1.95], "species W": [2.39]}, "hydrogen_bonds": ["donated to O, 1.64 Å from the H"], "height_over_the_clean_face's_outermost_heavy_atom_ang": -1.3, "binding_energy_eV": {"r²SCAN": 537.17, "HSE06": 537.16, "PBEsol": 537.14}, "shifts": [{"from": "the substrate's own line", "eV": {"r²SCAN": 1.14, "HSE06": 1.17, "PBEsol": 1.1}, "initial-state_part_in_r²SCAN_eV": 1.13, "final-state_part_in_r²SCAN_eV": 0.01}], "in_r²SCAN": {"bader_charge_without_and_with_the_hole_e": [-1.5, -0.98], "correction_for_the_hole's_images_already_included_eV": 1.8}}, {"line": "Al 2p3/2", "atom": "Al10", "which_is": "surface Al bonded to 5 O, and to N of the species", "atoms_like_it_with_itself": 1, "bond_lengths_ang": {"O": [1.83, 1.87, 1.95, 1.95, 2.22], "species N": [1.98]}, "height_over_the_clean_face's_outermost_heavy_atom_ang": -1.8, "binding_energy_eV": {"r²SCAN": 79.42, "HSE06": 79.4, "PBEsol": 79.14}, "shifts": [{"from": "the substrate's own line", "eV": {"r²SCAN": 0.22, "HSE06": 0.24, "PBEsol": 0.2}, "initial-state_part_in_r²SCAN_eV": 0.34, "final-state_part_in_r²SCAN_eV": -0.12}], "in_r²SCAN": {"bader_charge_without_and_with_the_hole_e": [2.5, 2.91], "correction_for_the_hole's_images_already_included_eV": 1.76}}], "agreement_of_the_functionals": {"shifts_whose_sign_they_agree_on": 8, "shifts_whose_sign_they_disagree_on": 0, "other_shifts_within_0.1_eV_of_zero_in_one_or_more": 2, "their_mean_span": "0.04 eV, or 10% of the shifts' mean size"}, "clean_face's_top_atoms'_binding_energies_in_r²SCAN_eV": ["O bonded to H and 2 Al, 1.3 Å deep: 537.32", "O bonded to H and 2 Al, 2.4 Å deep: 537.54", "Al bonded to 5 O, 1.4 Å deep: 79.40", "Al bonded to 5 O, 3.2 Å deep: 79.84", "O bonded to H and Al, 0.0 Å deep: 536.31", "O bonded to H and Al, 0.5 Å deep: 537.19", "O bonded to H and 3 Al, 2.9 Å deep: 537.35", "Al bonded to 6 O, 2.8 Å deep: 79.67", "O bonded to 3 Al, 2.8 Å deep: 535.97", "O bonded to 3 Al, 2.8 Å deep: 536.76", "Al bonded to 4 O, 3.0 Å deep: 79.31", "O bonded to 2 Al, 2.5 Å deep: 535.84"], "structure": {"about": "In Å, with z along the outward normal. The atoms with lines are numbered, and the rest of the species and the slab's nearest atoms follow.", "cell_ang": [[14.947, 0.0, 0.0], [-0.473, 14.837, 0.0], [0.0, 0.0, 27.0]], "atoms": ["W1 0.00 0.00 0.00", "N2 0.97 1.76 -0.93", "C3 -2.39 -1.52 -0.73", "N4 -1.00 -1.72 -0.32", "N5 -1.18 0.90 0.95", "N6 1.27 -0.60 1.04", "C7 -1.88 1.47 2.08", "C8 -0.97 1.49 3.31", "O9 0.51 -0.38 -2.30", "Al10 0.61 1.48 -2.86", "C 1.36 -1.73 3.20", "C 2.13 -0.93 2.15", "C 3.30 -1.78 1.62", "C 2.69 0.35 2.78", "H 1.01 -2.68 2.79", "H 0.50 -1.17 3.57", "H 2.02 -1.95 4.05", "H 3.83 -1.24 0.83", "H 4.00 -2.00 2.43", "H 2.94 -2.73 1.23", "H 1.88 1.01 3.09", "H 3.33 0.88 2.08", "H 3.28 0.10 3.66", "C -2.32 2.91 1.77", "C -3.12 0.61 2.36", "H -1.46 3.56 1.65", "H -2.93 2.95 0.86", "H -2.91 3.29 2.61", "H -0.65 0.48 3.56", "H -0.08 2.09 3.11", "H -1.50 1.91 4.16", "H -3.81 0.63 1.51", "H -3.65 1.00 3.24", "H -2.83 -0.42 2.55", "C 0.45 3.05 -0.43", "C 2.43 1.77 -0.66", "H -0.63 3.08 -0.55", "H 0.66 3.16 0.64", "H 0.91 3.88 -0.97", "H 2.90 0.84 -0.97", "H 2.61 1.93 0.41", "H 2.91 2.60 -1.20", "C -0.93 -2.77 0.69", "H 0.10 -3.07 0.85", "H -1.47 -3.65 0.35", "H -1.35 -2.45 1.66", "H -2.47 -0.71 -1.45", "H -3.03 -1.27 0.13", "H -2.79 -2.43 -1.20", "H 1.38 -0.85 -2.08", "O -1.21 1.70 -2.87", "O 1.01 3.22 -3.41", "Al -0.10 -1.23 -3.89", "O 2.43 1.17 -3.48", "H -0.47 -2.75 -2.12", "H -1.52 4.67 -1.72", "H -2.96 1.27 -0.51", "H 2.39 -2.25 -0.83", "O 0.11 0.48 -4.78", "H -2.38 -4.91 -1.26", "O -1.50 -4.84 -1.65", "O -3.52 1.80 -1.08", "O -1.83 -0.80 -3.81", "O -2.34 4.29 -2.02", "O -3.16 -3.68 -3.46", "H 5.44 3.22 -1.02", "O 2.66 -1.76 -1.61", "Al 2.64 2.83 -4.00", "O 1.87 -1.54 -4.34", "O 4.10 3.71 -3.44", "H -3.86 0.29 -3.65", "O -0.41 -2.92 -3.08", "Al -1.69 0.93 -4.51"]}, "run_times": ["the ground state of a slab in VASP, in PBEsol and then r²SCAN and then HSE06, with its answer to a field (269 atoms): 4,455 s on 16 vCPUs (AMD EPYC).", "a core hole of a slab in VASP, in PBEsol and then r²SCAN and then HSE06, 10 runs (269 atoms): 3,454 to 6,360 s each on 16 vCPUs (AMD EPYC, Intel Xeon)."]}